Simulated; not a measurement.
{"step": "Si2H6* → 2 SiH3*", "face": "ZrSi₂(021)", "about": "Part of a network of reactions for the thermal atomic layer deposition of ZrSi2 on itself. The slab was cut from the crystal at rev-vdW-DF2's lattice (a = 3.698, b = 14.789, c = 3.674 Å), and is 8.9 Å thick, with its lowest 56% of atoms held and Si outermost. In rev-vdW-DF2 it had the lowest surface energy, by only 2.8%, of 36 endings of 9 low-index faces that aren't polar, each in its smallest cell, at chemical potentials midway between those of the film's equilibria with its two neighbouring solids. In rev-vdW-DF2's tests of this slab with Cl, CO and an adatom, a finer k-mesh than the energies' moved an energy of adsorption by up to 0.02 eV (1.3%), a wider cell (where the site was the same) by 0.03 eV (2.3%), and more held layers by 0.10 eV (7.1%), where the percentages are of those energies' mean size. By rev-vdW-DF2's static energies this ending would take up more Si even at the film's Si-poor limit, so a lone fragment here binds to a face that would probably be partly covered.", "method": "Plane-wave PAW DFT in our DFT code. rev-vdW-DF2 made the structures and vibrations, from starts that learned potentials proposed, and r²SCAN+rVV10, optB88-vdW and RPBE are single points on those structures. optB88-vdW is close kin to rev-vdW-DF2, so their agreement shows little, and RPBE has no dispersion, so it binds large fragments too weakly. A star marks what is adsorbed. Each fragment is alone in its cell on a clean face, where a film that grows is crowded and rough. Energies are electronic, with no zero-point energy unless they say so. The slab is Zr18Si36, with its lowest 30 atoms held, in a cell of 0.92 nm² by 27.5 Å, with a dipole correction. Its k-mesh is 2×2 shifted for structures and 3×3 for energies, which are extrapolated from a Gaussian smearing of 0.2 eV. Each energy had a search for lower electronic states. rev-vdW-DF2's also tested for a magnet, and the other methods have spin only where it found one. Wavenumbers are with the slab held still, so by the reduced mass the stretch of a bond to one of its atoms is too low, by up to about half where that atom is much the lighter. Reactants and products are each at their lowest found, and apart, from runs that aren't among those timed here. For a metal complex that any cycle doses, a whole silane, H2, O2, O3 and N2O, that is only among the forms in which it lands from the gas. Free molecules and solids were relaxed in rev-vdW-DF2 too, in cells and meshes of their own, and each method has one cutoff for them and the slab. Atoms count as bonded within 1.22 times the sum of their covalent radii plus 0.1 Å, and hollows of different stacking aren't told apart.", "search": "The learned potential PET-MAD began 18 scans and 40 guesses with the bonds half made, and refined the lowest, which it also tried at 24 other places. Another learned potential climbed from 32 copies of the lowest tops. DFT tried 3 of the lowest paths, and a lower one may exist. Moves between sites and conformers are taken to be faster than the step. One calculator jumped between all these structures, which is the likely cause of any warning on its trajectory's energy.", "known_errors": ["Against 15 barriers of small molecules on Ru, Rh, Ir and NiAl, derived from measurements (three are those of functionals that match molecular beams, one of them RPBE), the mean absolute error was 0.41 eV (46% of the mean size) in rev-vdW-DF2, 0.50 (55%) in r²SCAN+rVV10, 0.35 (39%) in optB88-vdW and 0.16 (18%) in RPBE. On average rev-vdW-DF2 put the 7 from the gas 0.56 eV (77%) too low, the 5 splittings on the surface 0.29 eV (31%) too low and the 3 recombinations 0.28 eV (22%) too high. In rev-vdW-DF2, 29 differences between them of over 0.2 eV (0.87 on average) were 58% off, and 86% had the right sign. So rev-vdW-DF2 missed our pass mark (0.2 eV and 25%, with differences under 50% off and 85% right in sign). RPBE met it. Trends between faces are barely tested. No measured case had a halogen, a precursor or a large ligand, or was on Mo or a silicide.", "A random 162 steps were searched again on PET-MAD alone, about three times as hard and from another seed. In rev-vdW-DF2 its top was over 0.1 eV lower (about 14% of a typical barrier) in 24, and that much higher in 11. Only 10 of the lower ones were converged saddles that lead to the products, and those were at most 0.5 eV lower.", "As a test of the program alone, VASP made r²SCAN+rVV10 single points on the same structures for 1099 steps of smaller fragments without spin. Its barriers differed from our DFT code's by a mean 0.004 eV (0.6% of their mean size), and by at most 0.03."], "outcome": "The top is a saddle that was converged on DFT's forces, with a negative curvature along its mode. DFT relaxations from its two sides gave the structures before and after it. Those could stop at 0.05 eV/Å, so either may be a shelf and no true minimum. It's the highest point of a path of several stages, not all of which DFT followed. The reactants are still whole on both sides of this saddle, so it only changes how they're bound. ", "top_above_the_reactants_eV": {"rev-vdW-DF2": 0.13, "r²SCAN+rVV10": 0.12, "optB88-vdW": 0.1, "RPBE": 0.01, "range": "0.12 eV, of values near zero (0.03 eV without RPBE)"}, "top_above_the_free_molecule_eV": {"rev-vdW-DF2": -0.42, "r²SCAN+rVV10": -0.42, "optB88-vdW": -0.42, "RPBE": 0.4, "range": "0.82 eV, 198% of their mean size (0.00 eV without RPBE)", "signs": "differ, but only by RPBE's"}, "reaction_energy_eV": {"rev-vdW-DF2": -1.85, "r²SCAN+rVV10": -2.07, "optB88-vdW": -1.8, "RPBE": -1.82, "range": "0.27 eV, 14% of their mean size (0.27 eV without RPBE)", "signs": "agree"}, "rates": {"about": "By transition-state theory, at kT/h over the highest in free energy of the top and the two sides, with no tunnelling, diffusion or count of equivalent paths. Where two fragments meet, a constant is per site, and is to be multiplied by both coverages. The adsorbate's atoms vibrate harmonically on a rigid slab, with imaginary modes and those under 50 cm⁻¹ raised to that, which understates the entropy of what is loosely bound.", "°C": [200, 300, 400], "forward": {"rev-vdW-DF2_zero_point_change_to_the_top_eV": -0.02, "rev-vdW-DF2_prefactor_over_the_top_at_300_°C_per_s": "3.1e+12", "log10_rate_constant_per_s": {"rev-vdW-DF2": [11.3, 11.5, 11.7], "r²SCAN+rVV10": [11.4, 11.6, 11.7], "optB88-vdW": [11.5, 11.7, 11.9], "RPBE": [12.5, 12.5, 12.5], "range": [1.2, 1.0, 0.8], "range_without_RPBE": [0.2, 0.2, 0.2]}}, "backward": {"rev-vdW-DF2_zero_point_change_to_the_top_eV": -0.04, "rev-vdW-DF2_prefactor_over_the_top_at_300_°C_per_s": "2.3e+13", "log10_rate_constant_per_s": {"rev-vdW-DF2": [-7.4, -3.7, -1.1], "r²SCAN+rVV10": [-9.6, -5.5, -2.7], "optB88-vdW": [-6.5, -3.0, -0.5], "RPBE": [-5.8, -2.4, 0.0], "range": [3.8, 3.1, 2.7], "range_without_RPBE": [3.1, 2.5, 2.2]}}, "from_the_gas": {"about": "Of an ideal gas that is trapped at every collision, and then either leaves or takes this step, on 15 sites a nm².", "collisions_per_site_and_s_at_10_Pa": [10000.0, 9300.0, 8600.0], "log10_chance_per_collision": {"rev-vdW-DF2": [-0.2, -0.5, -0.8], "r²SCAN+rVV10": [-0.2, -0.5, -0.8], "optB88-vdW": [-0.2, -0.5, -0.8], "RPBE": [-8.4, -7.5, -6.9], "range": [8.2, 7.0, 6.1], "range_without_RPBE": [0.0, 0.0, 0.0]}}}, "in_rev-vdW-DF2": {"apart": {"Si2H6*": "Si to 1 Zr (×2); H to 1 Zr (×2)", "SiH3*": "Si to 1 Si and 1 Zr; H to 1 Zr"}, "along_the_path": {"before": {"eV_against_the_top_on_the_structures_mesh": -0.08, "parting_Si1–Si5_Å": 2.35, "bonded": "Si to 1 Zr; H to 1 Zr"}, "top": {"eV_against_the_top_on_the_structures_mesh": 0.0, "parting_Si1–Si5_Å": 2.37, "bonded": "Si to 1 Zr; H to 1 Zr"}, "after": {"eV_against_the_top_on_the_structures_mesh": -0.63, "parting_Si1–Si5_Å": 3.0, "bonded": "Si to 1 Si and 1 Zr (×2); H to 1 Zr (×2)"}}, "at_the_top": {"bonds_to_the_slab_Å": {"Si1–Zr(s)": [3.26], "H4–Zr(s)": [2.1]}, "own_bonds_Å": {"Si1–H2": 1.52, "Si1–H3": 1.49, "Si1–H4": 1.55, "Si1–Si5": 2.37, "Si5–H6": 1.49, "Si5–H7": 1.51, "Si5–H8": 1.5}, "bader_charge_e": -0.12, "bader_charges_e": {"Si1": 1.82, "H2": -0.63, "H3": -0.64, "H4": -0.68, "Si5": 1.94, "H6": -0.64, "H7": -0.67, "H8": -0.63}, "work_function_eV": {"clean": 4.95, "with_it": 4.62}, "d_band_centre_of_the_bonded_atoms_when_clean_eV": 1.31, "largest_move_of_a_slab_atom_Å": 0.2, "wavenumbers_cm-1": "33i 61 81 100 120 169 327 386 392 476 523 581 720 834 863 883 888 1070 1820 2006 2024 2113 2150 2156", "structure_Å": "Si1 0.00 0.00 2.02; H2 -0.59 0.60 3.28; H3 -0.48 -1.41 1.97; H4 -0.78 0.96 1.08; Si5 2.31 0.24 2.47; H6 2.62 1.64 2.90; H7 3.27 -0.14 1.37; H8 2.57 -0.70 3.60; Zr(s) -1.03 0.72 -0.99"}}, "notes": ["Si2H6* is taken as it lands from the gas, with no full bond from its Si to the slab. A form with one may be much lower, and may be the one in which it lands on another face.", "In RPBE the reactant lies above the free molecule at this structure, so that method's rates here mean little."], "doubts": ["Some of these results are doubtful; see the notes after them."], "notes_on_the_results": {"doubts": ["Si2H6* has a pose 0.50 eV lower in rev-vdW-DF2 that counts as broken, though its Si–Si distance is only 3.02 Å, so its energy depends on where a bond is taken to end."]}, "run_times": ["a search for a fragment's poses with the learned potential PET-MAD (62 atoms): 143 s on 16 vCPUs (Intel Xeon).", "a search for a step's saddles with the learned potential PET-MAD (62 atoms): 839 s on 16 vCPUs (AMD EPYC).", "rev-vdW-DF2 search for a saddle and its ends in our DFT code, with the learned potential PET-MAD choosing the steps, 2 runs (62 atoms): 259 to 733 s each on 16 vCPUs (AMD EPYC).", "rev-vdW-DF2 relaxation of a slab in our DFT code (54 atoms): 18 s on 16 vCPUs (AMD EPYC).", "rev-vdW-DF2 single point on a slab in our DFT code, with a search for lower electronic states, 3 runs (54 to 62 atoms): 10 to 330 s each on 16 vCPUs (AMD EPYC, Intel Xeon).", "r²SCAN+rVV10 single point on a slab in our DFT code, with a search for lower electronic states, 2 runs (54 to 62 atoms): 135 to 227 s each on 16 vCPUs (Intel Xeon).", "optB88-vdW single point on a slab in our DFT code, with a search for lower electronic states, 2 runs (54 to 62 atoms): 47 to 75 s each on 16 vCPUs (Intel Xeon).", "RPBE single point on a slab in our DFT code, with a search for lower electronic states, 2 runs (54 to 62 atoms): 31 to 42 s each on 16 vCPUs (Intel Xeon).", "searches for saddles and their ends with a learned potential, and not DFT (62 atoms): 22 s on one shared H100.", "rev-vdW-DF2 force constants of an adsorbate by finite differences in our DFT code, 2 runs (62 atoms): 188 to 236 s each on 16 vCPUs (AMD EPYC)."]}